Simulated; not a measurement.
{"formula": "Y5ZnGa2", "space_group": "I4/mcm", "property": "orbital make-up of the electronic states", "method": {"name": "r²SCAN, with Löwdin's projections of the states", "program": "our DFT code", "known_error": "In our tests on 61 crystals, our DFT code and VASP agreed within 0.05 eV on a centre and 1 point on a share nine times in ten, but another choice of orbitals often changes a share by 10 to 60% of itself, and typically moves a centre by 0.1 eV, or by 0.3 for an early metal's d and 0.7 for a metal's p."}, "notes": ["Our DFT code projects the states on free atoms' orbitals, made orthogonal by Löwdin's method, and our own script averages over energy, so counts and shares are approximate.", "A shell's centre is the mean energy of the middle 80% of its filled states, over all its element's atoms, and its marks are the means around their 10% and 90% points. Its count includes its share of the bonds, so a formally empty shell has one too.", "In our tests against measurement (in arXiv:1505.05245 and arXiv:2007.11150), r²SCAN put the d states of Zn and Cd 1.6 to 3.2 eV too high.", "Energies are from the Fermi level, and states are counted down to −17 eV. A shell may have gaps between its marks, so its centre is a mean and needn't be a level. Weight in a distant band can pull a mark far out, and the centre too.", "Densities of states are of both spins, and are converged to about 5%, except beside narrow peaks and in dips. Those at the Fermi level are averaged over about 0.1 eV, so beside a steep edge they take in its tail.", "The rest of the states lies in shells that aren't named, such as most elements' outer s, or in no orbital, as between the atoms. Most metals' empty p shells aren't projected on, so their neighbours' counts and shares take in part of that weight.", "The d shell of Y is wide enough to take in part of the neighbours' states, so its weight in the filled states and at the Fermi level can be too high."], "structure": {"cell": {"a": 7.554, "c": 14.624}, "sites": [["Y", "4c", 0, 0, 0], ["Y", "16l", 0.1721, 0.6721, 0.1459], ["Zn", "4a", 0, 0, 0.25], ["Ga", "8h", 0.3797, 0.8797, 0]], "relaxed_in": "r²SCAN", "starting_structure": "a calculated one from the Alexandria database"}, "values": {"filled_shells": {"Y 4d": {"electrons_per_atom": 2.0, "centre_eV": -1.41, "lower_mark_eV": -4.6, "upper_mark_eV": -0.3}, "Zn 3d": {"electrons_per_atom": 9.9, "centre_eV": -6.86, "lower_mark_eV": -6.9, "upper_mark_eV": -6.8}, "Ga 4s": {"electrons_per_atom": 1.1, "centre_eV": -6.41, "lower_mark_eV": -7.8, "upper_mark_eV": -3.8}, "Ga 4p": {"electrons_per_atom": 2.6, "centre_eV": -1.8, "lower_mark_eV": -4.5, "upper_mark_eV": -0.6}}, "states_at_the_fermi_level_per_eV_per_atom": 0.73, "mean_states_per_eV_per_atom_in_ranges_from_the_fermi_level": {"−1.5 to 0 eV": 0.89, "−0.3 to 0 eV": 0.6, "0 to 0.3 eV": 1.05, "0 to 1.5 eV": 1.02}, "shares_at_the_fermi_level_percent": {"Y 4d": 76, "Ga 4p": 11, "Ga 4s": 1, "the rest": 12}, "states_at_the_fermi_level_per_eV_per_atom_of_its_element": {"Y 4d": 0.89, "Zn 3d": 0.01, "Ga 4s": 0.024, "Ga 4p": 0.32}}, "ground_state": {"method": "r²SCAN", "program": "our DFT code", "energy_above_hull_meV_per_atom": 34, "magnetic_order": "none"}, "notes_on_the_results": {"notes": ["Within 1.5 eV of the Fermi level the density of states, per eV and atom and averaged over about 0.1 eV, is highest (1.63) at +0.55 eV. It stays above half of that from +0.03 to +0.97 eV. Within 1.5 eV of the Fermi level it is lowest (0.41) at +1.35 eV."]}, "run_times": {"this_property": ["Our DFT code, r²SCAN single point with density of states (16 atoms, 6×6×6 k-mesh, 10×10×10 k-mesh for the density of states): 31 s on 16 vCPUs (AMD EPYC)."]}}